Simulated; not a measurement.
{"formula": "Cu2CdSiSeS3", "space_group": "Cm", "property": "relaxed structure and formation energy", "method": {"name": "r²SCAN", "program": "dft", "known_error": "On compounds other than oxides and halides in our tests, it missed measured formation enthalpies by 0.06 eV per atom and volumes by 1.6% on average. Its competing phases and elements may have used one too. Put on one zero, their energies agreed within 0.13 meV per atom in nine of ten, but about one magnetic run in fifty ended in another state."}, "notes": ["A learned potential took the relaxation's first steps, and DFT finished it. No distortion of lower symmetry was looked for, except any that an order of spins or orbitals brings, so the crystal may be unstable against one.", "The hull is built from a list of measured and predicted phases of these elements, in the same method. Most of those were relaxed by a learned potential and then loosely by DFT, which in a few left the potential's cell as it was.", "In our tests the cohesive energies of 22 transition metals missed by 0.4 eV per atom on average, and a compound carries its elements' errors in proportion.", "A label such as S1 counts that element's sites, in the structure's order.", "The formation energy is relative to fcc Cu, hcp Cd, diamond Si, trigonal Se and orthorhombic S₈.", "Our list of phases has no other structure of this formula, so none was compared.", "r²SCAN puts Cu's and Ag's filled d levels too high, so such a compound's gap is typically 0.6 to 1.1 eV too narrow, and can close."], "values": {"formation_energy_eV_per_atom": -0.594, "energy_above_hull_meV_per_atom": 14, "cohesive_energy_eV_per_atom": 3.71, "band_gap_eV": 1.24, "gap_is_direct": true, "least_direct_gap_eV": 1.24, "density_g_per_cm3": 4.63, "volume_Å3_per_atom": 19.86, "magnetic_order": "none", "dimensions_of_bonding": 3, "is_polar": true, "nearest_neighbours_Å": {"Si–S": 2.15, "Si–Se": 2.28, "Cu–S": 2.29, "Cd–S": 2.55}, "neighbours": {"Cu": "3 S (1 at 2.29 and 2 at 2.30 Å) and 1 Se at 2.44 Å [CuS₃Se tetrahedron, angles 103 to 118°]", "Cd": "3 S (1 at 2.55 and 2 at 2.56 Å) and 1 Se at 2.63 Å [CdS₃Se tetrahedron, angles 105 to 118°]", "Si": "3 S at 2.15 Å and 1 Se at 2.28 Å [SiS₃Se tetrahedron, angles 103 to 113°]", "Se": "1 Si at 2.28 Å, 2 Cu at 2.44 Å and 1 Cd at 2.63 Å", "S1": "1 Si at 2.15 Å, 2 Cu at 2.29 Å and 1 Cd at 2.55 Å", "S2": "1 Si at 2.15 Å, 2 Cu at 2.30 Å and 1 Cd at 2.56 Å"}, "shortest_distances_of_other_pairs_Å": {"Cu–Cu": 3.68, "Cu–Cd": 3.68, "Cu–Si": 3.69, "Cd–Si": 3.83}, "lowest_mixture_of_other_formulas": [{"formula": "Cu5Si2S7", "space_group": "C2", "share_of_atoms": 0.636, "formation_energy_eV_per_atom": -0.55, "structure_is_by_analogy": true}, {"formula": "CdSe", "space_group": "P6_3mc", "share_of_atoms": 0.25, "formation_energy_eV_per_atom": -0.765, "structure_is_from": "the Materials Project"}, {"formula": "SiS2", "space_group": "Ibam", "share_of_atoms": 0.085, "formation_energy_eV_per_atom": -0.759, "structure_is_from": "the Materials Project"}, {"formula": "Cu4Si", "space_group": "P2_13", "share_of_atoms": 0.028, "formation_energy_eV_per_atom": -0.081, "structure_is_from": "our own calculations"}], "energy_above_that_mixture_meV_per_atom": 14}, "structure": {"cell": {"a": 7.823, "b": 7.805, "c": 6.473, "beta": 126.49}, "sites": [["Cu", "4b", 0, 0.2357, 0], ["Cd", "2a", 0.4908, 0, 0.4784], ["Si", "2a", 0.9813, 0, 0.4806], ["Se", "2a", 0.3443, 0, 0.7537], ["S", "2a", 0.8945, 0, 0.7394], ["S", "4b", 0.3595, 0.2823, 0.2265]], "relaxed_in": "r²SCAN", "before_relaxation": {"source": "a calculated one from the Open Quantum Materials Database", "space_group": "Cm", "cell": {"a": 7.818, "b": 7.793, "c": 6.539, "beta": 126.03}, "sites": [["Cu", "4b", 0, 0.2362, 0], ["Cd", "2a", 0.4943, 0, 0.4798], ["Si", "2a", 0.9828, 0, 0.4805], ["Se", "2a", 0.3467, 0, 0.7534], ["S", "2a", 0.8972, 0, 0.7403], ["S", "4b", 0.3602, 0.2819, 0.2267]]}}, "notes_on_the_results": {"notes": ["Through its 1 Se and 3 S, Cu shares corners with 4 Cu (Cu–S/Se–Cu 107 to 117°), 4 Cd and 4 Si. Through its 1 Se and 3 S, Cd shares corners with 8 Cu and 4 Si. Through its 1 Se and 3 S, Si shares corners with 8 Cu and 4 Cd.", "The Cu₅Si₂S₇ in the mixture lies 8 meV per atom below a measured form, which is in space group Cc (COD 2107232).", "No moments survive from a start with parallel spins.", "The band gap is direct, at Γ."]}, "run_times": {"relaxation_and_ground_state": ["The learned potential PET-MAD, first guess at the structure, which DFT may not use (8 atoms): 13 s on 4 vCPUs (Intel Xeon).", "r²SCAN single point, 2 runs (8 atoms): 16 s (245 k-points) and 17 s (60 k-points, spin-polarised) on 4 vCPUs (Intel Xeon 6975P-C).", "r²SCAN relaxation (8 atoms, 60 k-points, 6 steps): 16 s on 4 vCPUs (Intel Xeon 6975P-C).", "r²SCAN single point with band energies, 2 runs (8 atoms, 60 k-points): 9 s (bands at 5 k-points) and 29 s (bands at 115 k-points) on 4 vCPUs (Intel Xeon).", "Together these used 6.7 vCPU-minutes."]}}